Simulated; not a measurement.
{"formula": "La2PtZn3", "space_group": "Pmm2", "property": "relaxed structure and formation energy", "method": {"name": "r²SCAN", "program": "dft", "known_error": "On alloys and other crystals with few anions or none in our tests, it missed measured formation enthalpies by 0.05 eV per atom and volumes by 1.5% on average. Its competing phases and elements may have used any of our builds. Put on one zero, their energies agreed within 0.13 meV per atom in nine of ten, but about one magnetic run in fifty ended in another state."}, "notes": ["A learned potential took the relaxation's first steps, and DFT finished it. No distortion of lower symmetry was looked for, except any that an order of spins or orbitals brings, so the crystal may be unstable against one.", "The values with spin–orbit coupling rest on a further run, with no atom moved. All the others leave it out.", "The hull is built from a list of measured and predicted phases of these elements, in the same method. Most of those were relaxed by a learned potential and then loosely by DFT, which in a few left the potential's cell as it was.", "In our tests the cohesive energies of 22 transition metals missed by 0.4 eV per atom on average, and a compound carries its elements' errors in proportion.", "The states at the Fermi level are averaged over about 0.1 eV.", "A label such as La1 counts that element's sites, in the structure's order.", "The formation energy is relative to double hcp La, fcc Pt and hcp Zn.", "Our list of phases has no other structure of this formula, so none was compared."], "structure": {"cell": {"a": 3.895, "b": 4.501, "c": 7.768}, "sites": [["La", "1a", 0, 0, 0], ["La", "1b", 0, 0.5, 0.4649], ["Pt", "1c", 0.5, 0, 0.3149], ["Zn", "1c", 0.5, 0, 0.6543], ["Zn", "1d", 0.5, 0.5, 0.1399], ["Zn", "1d", 0.5, 0.5, 0.8095]], "relaxed_in": "r²SCAN", "before_relaxation": {"source": "a calculated one from the Alexandria database", "space_group": "Pmm2", "cell": {"a": 3.837, "b": 4.565, "c": 7.857}, "sites": [["La", "1a", 0, 0, 0], ["La", "1b", 0, 0.5, 0.4615], ["Pt", "1c", 0.5, 0, 0.3124], ["Zn", "1c", 0.5, 0, 0.6525], ["Zn", "1d", 0.5, 0.5, 0.1382], ["Zn", "1d", 0.5, 0.5, 0.8078]]}}, "values": {"formation_energy_eV_per_atom": -0.67, "energy_above_hull_meV_per_atom": 17, "cohesive_energy_eV_per_atom": 3.66, "band_gap_eV": 0.0, "states_at_fermi_level_per_eV_per_atom": 0.65, "unenhanced_sommerfeld_coefficient_mJ_per_K2_per_mol_of_atoms": 1.53, "density_g_per_cm3": 8.16, "volume_Å3_per_atom": 22.7, "magnetic_order": "none", "formation_energy_with_spin_orbit_eV_per_atom": -0.662, "band_gap_with_spin_orbit_eV": 0.0, "states_at_fermi_level_with_spin_orbit_per_eV_per_atom": 0.66, "dimensions_of_bonding": 3, "is_polar": true, "nearest_neighbours_Å": {"Zn–Zn": 2.55, "Pt–Zn": 2.63, "La–Pt": 3.13, "La–Zn": 3.17}, "neighbours": {"La1": "2 Pt at 3.13 Å, 10 Zn (4 at 3.17 and 6 at 3.32 Å) and 2 La at 3.90 Å", "La2": "8 Zn (2 at 3.19, 2 at 3.31 and 4 at 3.32 Å), 4 Pt at 3.20 Å and 2 La at 3.90 Å", "Pt": "3 Zn (2 at 2.63 and 1 at 2.64 Å) and 6 La (2 at 3.13 and 4 at 3.20 Å)", "Zn1": "2 Zn at 2.55 Å, 1 Pt at 2.64 Å and 6 La at 3.32 Å", "Zn2": "1 Zn at 2.57 Å, 2 Pt at 2.63 Å and 6 La (4 at 3.17 and 2 at 3.19 Å)", "Zn3": "3 Zn (2 at 2.55 and 1 at 2.57 Å) and 6 La (2 at 3.31 and 4 at 3.32 Å)"}, "shortest_distances_of_other_pairs_Å": {"Pt–Pt": 3.9}, "lowest_mixture_of_other_formulas": [{"formula": "LaZn2", "space_group": "Imma", "share_of_atoms": 0.5, "formation_energy_eV_per_atom": -0.4, "structure_is_from": "the Materials Project"}, {"formula": "LaPtZn", "space_group": "Pnma", "share_of_atoms": 0.5, "formation_energy_eV_per_atom": -0.972, "structure_is_by_analogy": true}], "energy_above_that_mixture_meV_per_atom": 17}, "notes_on_the_results": {"notes": ["The relaxed crystal is itself among the listed phases, one from Alexandria.", "No lower state came from starting with parallel or opposed spins."]}, "run_times": {"relaxation_and_ground_state": ["The learned potential PET-MAD, first guess at the structure, which DFT may not use (6 atoms): 8 s on 4 vCPUs (AMD EPYC).", "r²SCAN single point, 10 runs: from 9 s (6 atoms, 256 k-points, light settings) to 39 s (12 atoms, 128 k-points, spin-polarised, light settings) on 4 vCPUs (AMD EPYC), summing to 3.5 min.", "r²SCAN single point, 2 runs (12 atoms, spin-polarised, light settings): 14 s (126 k-points) and 16 s (128 k-points) on 16 vCPUs (AMD EPYC).", "r²SCAN relaxation (6 atoms, 280 k-points, 6 steps): 23 s on 4 vCPUs (AMD EPYC).", "r²SCAN relaxation (6 atoms, 700 k-points, 5 steps): 17 s on 16 vCPUs (AMD EPYC).", "r²SCAN single point with band energies (6 atoms, 320 k-points, bands at 258 k-points): 10 s on 16 vCPUs (AMD EPYC).", "r²SCAN single point with density of states (6 atoms, 128 k-points, 1,024-point k-mesh for the density of states): 31 s on 4 vCPUs (AMD EPYC).", "r²SCAN+SOC single point with density of states (6 atoms, 128 k-points, 1,024-point k-mesh for the density of states): 25 s on 16 vCPUs (AMD EPYC).", "Together these used 40 vCPU-minutes."]}}